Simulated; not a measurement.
{"formula": "Zr5Sn3", "space_group": "P6_3/mcm", "property": "relaxed structure and ground state", "method": {"name": "r²SCANh", "program": "dft", "in_general": "The crystal is relaxed with density functional theory in a plane-wave PAW code, using r²SCANh, a hybrid of r²SCAN with a tenth of exact exchange, with spin. DFT starts from a learned potential's guess (PET-MAD or PET-OMat) where that lies near the starting structure, and from the starting structure too where the guess goes far. A few collinear magnetic orders are tried wherever a moment survives, and the relaxation keeps the starting symmetry unless such an order lowers it. All this is at 0 K, for perfectly ordered crystals, without zero-point energy, spin–orbit coupling, a Hubbard U or long-range dispersion forces. Here r²SCAN relaxes each crystal first and searches its magnetic orders. r²SCANh then relaxes it again on a coarser k-mesh, and its energy is corrected to the usual mesh by the change that r²SCAN shows between the two. That leaves an error of about 2 meV per atom in an insulator, and up to 20 in a metal. Where both functionals give a crystal no moments and a gap of over 0.15 eV, and r²SCAN shows that the coarser mesh displaces its structure, that is corrected in the same way."}, "notes": ["r²SCANh began from r²SCAN's result, and ran on a coarser k-mesh. Its energy is corrected to the usual mesh by the change that r²SCAN shows between the two, which in a metal leaves it uncertain by 5 to 20 meV per atom."], "structure": {"cell": {"a": 8.508, "c": 5.78}, "sites": [["Zr", "4d", "1/3", "2/3", 0], ["Zr", "6g", 0.249, 0, 0.25], ["Sn", "6g", 0.6089, 0, 0.25]], "relaxed_in": "r²SCANh", "starting_structure": "a calculated one from the Materials Project", "before_relaxation": {"space_group": "P6_3/mcm", "cell": {"a": 8.524, "c": 5.798}, "sites": [["Zr", "4d", "1/3", "2/3", 0], ["Zr", "6g", 0.2493, 0, 0.25], ["Sn", "6g", 0.6092, 0, 0.25]]}}, "values": {"volume_Å3_per_atom": 22.64, "density_g_per_cm3": 7.45, "formation_energy_eV_per_atom": -0.668, "band_gap_eV": 0.0, "magnetic_order": "none"}, "notes_on_the_results": {"notes": ["Relaxed Zr₅Sn₃: space group P6_3/mcm, 16 atoms in the primitive cell, 22.64 Å³ per atom, 7.45 g/cm³", "Neighbours: Zr1 has 8 Zr (2 at 2.89 and 6 at 3.56 Å) and 6 Sn at 3.00 Å. Zr2 has 5 Sn (2 at 2.92, 1 at 3.06 and 2 at 3.13 Å) and 10 Zr (4 at 3.56, 4 at 3.58 and 2 at 3.67 Å). Sn has 9 Zr at 2.92 to 3.13 Å and 2 Sn at 3.43 Å.", "Formation energy: −0.668 eV per atom, from ω-Zr (space group P6/mmm; r²SCANh puts this form 13 meV per atom lower than hcp Zr) and grey Sn (space group Fd-3m).", "Magnetism: no moments. No lower state with moments came from a search in r²SCAN.", "r²SCAN had relaxed the crystal to 22.78 Å³ per atom.", "Band gap (r²SCANh): none, so it is a metal."]}, "run_times": {"this_calculation": ["r²SCAN single point, 11 runs (16 atoms): from 7 s (45 k-points) to 2.1 min (96 k-points, spin-polarised, light settings) on 4 vCPUs (AMD EPYC), summing to 6.0 min.", "r²SCAN single point, 3 runs (16 atoms, 96 k-points, spin-polarised, light settings): 30 to 67 s each on 16 vCPUs (AMD EPYC), summing to 2.2 min.", "r²SCAN relaxation (16 atoms, 175 k-points, 5 steps): 8 s on 16 vCPUs (AMD EPYC).", "r²SCANh relaxation (16 atoms, 45 k-points, 4 steps): 9.2 min on 16 vCPUs (AMD EPYC).", "Together these used 3.5 vCPU-hours."]}}